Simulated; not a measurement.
{"formula": "Zr(PO4)F", "space_group": "C2/c", "property": "point defect", "of": {"defect": "N on O's site", "site": ["O", "8f", 0.1553, 0.0084, 0.408]}, "method": {"name": "r²SCAN supercell at one k-point, searched from several starting structures in PBEsol, relaxed in VASP, given its energies by single points in our DFT code, corrected for its size, and set against HSE06's band edges", "program": "VASP 6.6.1 for the supercells' structures, with our DFT code for their energies, our DFT code for the band edges and the permittivity, and pydefect 0.10.1 for the correction", "known_error": "Twenty-four acceptors' levels were 0.26 eV from measured ones on average, and mostly too deep; formation energies were 0.5 eV off for Schottky and Frenkel pairs, nearly all in halides, and a like calculation of neutral oxygen vacancies was 0.8 eV off. All those tests but the oxygen vacancies' had VASP's energies for the supercells, and not our DFT code's. The cells weren't relaxed again in our DFT code, which would usually change the energies only slightly. A capture's relaxation and emission peak are more sensitive to that."}, "notes": ["Charges from +1 to −1 were calculated, in a supercell of 70 atoms whose images lie 10.7 Å apart. There, at one mean-value k-point, away from Γ, VASP relaxed eleven defect structures with PBEsol, and then, with r²SCAN, the best at each charge that the defect held. A relaxation stops, often at its first step in the second functional, once it is predicted to gain under 4 meV more in the first or 8 meV in the second, and that gain is counted. One that runs out of steps may have up to 50 meV left. The size correction (after Kumagai and Oba) uses a static permittivity of 7.9 to 10.6 by axis. Of two sites it is on the one that is lowest at a charge of −1, by 0.04 eV in PBEsol. Its other charges were started only there, and on another site its levels may differ.", "Each charge's spin was chosen at a k-point that splits degenerate levels, and in PBEsol unless another came close there, so a higher one may be the true one. Only the nearest neighbours are listed, so longer bonds may be left out. HSE06 often makes so wide a gap too narrow, by a few tenths of an eV or, in the widest, by over 2 eV, so levels may lie further from one edge or both than is given, and one just inside the true gap may be missed. The edges' error also passes into the formation energies of charged states, and of those with a shallow or localised carrier.", "The remaining notes are on the crystal's structure and ground state.", "The gap in r²SCAN is typically 20 to 30% too narrow, by our tests."], "caution": "Some of these results are doubtful; see the notes after them.", "values": {"host_band_gap_eV": 6.13, "stable_charges": [1, 0, -1], "transition_levels": [{"charges": "+1/0", "above_valence_band_eV": 1.86, "below_conduction_band_eV": 4.27}, {"charges": "0/-1", "above_valence_band_eV": 2.77, "below_conduction_band_eV": 3.36}], "formation_energy_with_fermi_level_at_valence_band_top_eV": {"+1": null, "0": 2.82, "-1": 5.59}, "formation_energy_with_fermi_level_in_mid_gap_eV": 2.53, "growth_for_these_energies": {"favours_the_defect": "most", "chemical_potentials_from_elements_at_0_K_eV": {"N": -1.03, "O": -3.41}, "in_equilibrium_with": ["the phases into which the crystal would decompose, in its place", "N₂ gas at 1000 K and 1 bar", "elemental P", "solid ZrP₂O₇ (structure by analogy)", "solid Zr₂O(PO₄)₂ from the Materials Project"]}, "unpaired_electrons": {"+1": null, "0": 1, "-1": 0}, "capture_of_a_carrier": {"charge_before": 0, "captures": "electron", "zero_phonon_line_eV": 3.36, "relaxation_energy_eV": 1.57, "mean_phonon_energy_meV": 78, "huang_rhys_factor": null, "classical_barrier_to_nonradiative_capture_eV": null, "emission_peak_if_radiative_eV": 1.79, "emission_width_at_300_K_eV": 0.87}}, "structure": {"cell": {"a": 7.717, "b": 7.373, "c": 7.715, "beta": 117.81}, "sites": [["Zr", "4c", 0.25, 0.25, 0], ["P", "4e", 0, 0.1303, 0.25], ["O", "8f", 0.0978, 0.2494, 0.1585], ["O", "8f", 0.1553, 0.0084, 0.408], ["F", "4e", 0, 0.6632, 0.25]], "relaxed_in": "r²SCAN", "starting_structure": "a guess, made by putting other elements into another crystal's structure, and relaxing or resizing it with learned potentials"}, "ground_state": {"method": "r²SCAN", "program": "our DFT code", "energy_above_hull_meV_per_atom": 7, "magnetic_order": "none"}, "notes_on_the_results": {"notes": ["Aligned by the mean electrostatic potential, HSE06's valence-band top lies 0.80 eV below r²SCAN's, and its conduction-band bottom 0.42 eV above r²SCAN's, whose gap is 4.91 eV with the supercell's settings. Unless it is said below, a deep level stays put while those edges move, so its depth changes by that edge's shift.", "The formation energies and levels are from single points in our DFT code with r²SCAN, at the same k-point, on the structures that VASP relaxed: the perfect cell's and the defect's at charges of +1, 0 and −1. The elements' energies are our DFT code's too, as the chemical potentials are. The structures, the spins, the orbitals that decide which states count and the relaxation that follows a capture are VASP's. So are r²SCAN's own gap and band edges above, and the energy by which the perfect crystal traps a carrier, which therefore compares only roughly with the energies here.", "At a charge of −1, it has 1 P at 1.56 Å and 1 Zr at 1.94 Å, where O had 1 P at 1.54 Å and 1 Zr at 2.05 Å. At a charge of 0, with one unpaired electron and 76% of the atoms' spin on one N, it has 1 P at 1.62 Å and 1 Zr at 2.14 Å, where O had 1 P at 1.54 Å and 1 Zr at 2.05 Å. At a charge of +1, with two unpaired electrons and 77% of the atoms' spin on one N, it has 1 P at 1.69 Å and 1 Zr at 2.37 Å, where O had 1 P at 1.54 Å and 1 Zr at 2.05 Å.", "These energies put the crystal 7 meV per atom above its competing phases of other formulas, which is within the functional's error, so it is taken as level with them, which narrows the chemical potentials' range or fixes them.", "At a charge of 0 the defect can capture an electron from the conduction-band bottom, which frees 3.36 eV. The atoms then move, by 2.4 amu^½ Å in mass-weighted distance, and give 1.57 eV to phonons, so the emission peaks at 1.79 eV. Of that relaxation, 0.48 eV is the correction for the cell's size, mostly for the ions' polarisation beyond it. The motion and its forces are only those within the cell. By the forces that set off that motion, the phonons' mean energy is 78 meV. That makes the band 0.83 eV wide at half its height in the cold, and 0.87 eV at 300 K. The classical barrier to capture and the Huang–Rhys factor are too sensitive to the small forces that were left on the initial structure to be given. Any error in HSE06's gap passes into these energies. Stiff modes rule the phonons' mean energy, so a Huang–Rhys factor made from it would be a lower bound. The electron is taken from its band's edge, though by this method it first traps itself in this crystal, by 0.76 eV, which would lower the zero-phonon line by as much. In our tests in GaN, this method's emission peaks were 0.15 to 0.9 eV too low.", "At a charge of +1 at least one starting structure didn't settle, or rearranged the whole cell, and is left out.", "F₂, N₂ and O₂ are taken as no richer than at 1000 K and 1 bar, and all else is at 0 K. With the Fermi level less than 0.54 eV below the conduction-band bottom its energy is below zero, so it would form until it had pushed the Fermi level back.", "With two or more holes, this defect may have a lower structure than the search found, since the atoms around it can then bond or move in more ways than were tried. So the values that this is likeliest to change aren't given, and the others are for the structures that were found."]}, "run_times": {"this_property": ["Our DFT code, r²SCAN single point (14 atoms, 45 k-points): 8 s on 4 vCPUs (Intel Xeon).", "Our DFT code, HSE06 single point with band energies (14 atoms, 45 k-points, bands at 5 k-points): 53 s on 16 vCPUs (Intel Xeon).", "Our DFT code, r²SCAN single point with band energies (14 atoms, 96 k-points, bands at 4 k-points): 11 s on 4 vCPUs (Intel Xeon).", "Our DFT code, r²SCAN DFPT Γ-point phonons, permittivity and Born charges with their ground state (14 atoms, 45 k-points, further k-points of its own for the field's response): 35 s on 16 vCPUs (Intel Xeon).", "pydefect, finite-size charge corrections, 13 runs: 1 to 3 s each on 4 vCPUs, summing to 31 s.", "Our DFT code, r²SCAN single point, 4 runs (70 atoms, 1 k-point): from 22 s (charged cell) to 45 s on 4 vCPUs (Intel Xeon), summing to 2.4 min.", "Its runs, timed or not, include those on the perfect crystal, and any on an element, but not those behind its hull of competing phases."]}}